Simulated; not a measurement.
{"reaction": "TeCl(SMe) → TeCl + SMe", "what": "Loss of SMe from chloro(methanethiolato)tellurium as a radical, in the gas", "ligands": {"SMe": "methanethiolato"}, "about": "Each species is calculated as one uncharged molecule in vacuum, in its lowest form found, whatever its form in a real solid, liquid or vapour. Molecules are chosen to fill series, and some have never been made.", "series": ["Loss of SMe from MCl(SMe) as a radical, in the gas", "Loss of X from TeClX as a radical, in the gas", "Loss of SMe from Te(SMe)Z as a radical, in the gas"], "method": {"program": "The DFT code, in Gaussian basis sets, with all electrons and scalar relativity (X2C).", "structures": "Shapes, conformers and spins were searched with the learned potential OrbMol-v2. The lowest few of each spin were then relaxed in PBE0-D3(BJ), which also gave the harmonic vibrations. That used x2c-TZVPPall on C and H, and the energies' basis on other atoms.", "energies": "Single points on those structures, each with a search for lower electronic states, in x2c-TZVPPall (quadruple zeta from K on) with added diffuse functions, and with no counterpoise correction. Open shells are unrestricted, and so is a singlet where that lowers it. Each species has the spin that is lowest in ωB97M-V, which is the main method. ωB97M(2) is a double hybrid.", "CCSD(T)": "On restricted Hartree–Fock orbitals, in x2c-TZVPPall, plus MP2's change on going to x2c-QZVPPall with added diffuse functions. Hf to Hg instead have cc-pwCVTZ-PP and cc-pwCVQZ-PP, with core potentials. The valence is correlated, with any shells just under it, and the rest is frozen. It isn't extrapolated to a complete basis.", "thermal_terms": "An ideal gas at 1 bar, of rigid rotors with PBE0-D3(BJ)'s unscaled harmonic vibrations. The entropy of modes under about 100 cm⁻¹ is damped by Grimme's formula. Only one conformer counts, so entropies and free energies of floppy molecules are rough. All the methods share these terms, and the spin–orbit shift.", "charges_and_bond_orders": "Intrinsic charges and spin populations come from the DFT code's own form of intrinsic atomic orbitals, and bond orders are Wiberg–Mayer indices in similar orbitals.", "spin_orbit_coupling": "Its shift is that of self-consistent two-component PBE0, in a triple-zeta basis with spin–orbit core potentials on heavy atoms. A light degenerate radical has its first-order lowering instead, and a free F, Cl or Br atom has its hydride's shift plus that lowering (an atom's from the DFT code's built-in PBE atom)."}, "check_against_measurements": "This reaction counts as unchecked, as the check had too few cases like it. On 36 measured main-group bond enthalpies (nearly all to H, halogens or alkyls, and none of them to Ga or In), ωB97M-V is off by a mean of 10 kJ/mol (3.1%), and passes the marks that were set beforehand.", "check_of_the_search": "Of 139 random reactions that were searched again, with 2.5 times the effort and other random starts, 0 of 263 species and 2 of 32 saddles came out over 4 kJ/mol lower. The largest fall in a barrier was 41 kJ/mol (13%). The reaction enthalpies moved by a mean of 0.1 kJ/mol (0.04%). That leaves out 1 whose repeat hadn't ended.", "doubts": ["TeCl has a degenerate ground state, whose spin–orbit lowering (about 22 kJ/mol to first order) is treated only roughly, and may be missed in part or wholly. Every method shares that error."], "products_less_reactants": {"enthalpy_at_298_K_kJ_per_mol": {"ωB97M-V": 208.9, "PBE0-D3(BJ)": 218.4, "r²SCAN-D4": 214.8, "ωB97M(2)": 217.3, "CCSD(T)": 212.8}, "agreement": "The 5 values agree on its sign. They span 10 kJ/mol, or 5% of ωB97M-V's.", "its_parts_kJ_per_mol": {"ωB97M-V electronic energy": 244.2, "spin–orbit shift": -27.6, "PBE0-D3(BJ) zero-point energy": -9.5, "heating to 298 K": 1.7}, "PBE0-D3(BJ)_entropy_at_298_K_J_per_mol_K": 140, "ωB97M-V_Gibbs_energy_at_1_bar_kJ_per_mol": {"298 K": 167, "500 K": 138, "700 K": 109}, "D3(BJ)_dispersion's_part_of_PBE0's_value_kJ_per_mol": 10.1}, "the_broken_bond_in_PBE0-D3(BJ)": {"ligand": "SMe", "distances_Å": {"Te–S": 2.326}, "bond_order": 1.1, "relaxed_force_constant_N_per_m": 225, "ligand's_intrinsic_charge_e": -0.07, "ligand's_Bader_charge_e": -0.21, "electronic_energy_to_part_the_unrelaxed_fragments_kJ_per_mol": 256, "their_relaxation_afterwards_kJ_per_mol": {"the rest": -2, "the ligand": -1}}, "ceilings_on_the_rate": {"method": "A rough ceiling, as no path was searched: the equilibrium constant, times the rate at which the two products would rejoin if every collision of hard spheres 5 Å across did so, and at most kT/h. A barrier to rejoining, a change of spin or the need to line up makes the real rate lower, perhaps by powers of ten. It's the forward rate alone, in the high-pressure limit, so a small molecule at a reactor's pressure can be far slower, and a surface far faster. The rates aren't checked against measurements, and an error of 10 kJ/mol changes one 8-fold at 300 °C. The methods share their entropies, whose error can be tenfold too, and isn't in the spread.", "200 °C": {"log10_of_the_rate_per_s": {"ωB97M-V": -5.9, "PBE0-D3(BJ)": -6.9, "r²SCAN-D4": -6.5, "ωB97M(2)": -6.8, "CCSD(T)": -6.3}, "spread_across_methods_in_powers_of_ten": 1.1, "in_ωB97M-V": {"set_by": "the products' parting", "ΔH_kJ_per_mol": 208, "log10_of_the_prefactor_of_exp(−ΔH/RT)_per_s": 17.1}}, "300 °C": {"log10_of_the_rate_per_s": {"ωB97M-V": -1.8, "PBE0-D3(BJ)": -2.7, "r²SCAN-D4": -2.4, "ωB97M(2)": -2.6, "CCSD(T)": -2.2}, "spread_across_methods_in_powers_of_ten": 0.9, "in_ωB97M-V": {"set_by": "the products' parting", "ΔH_kJ_per_mol": 207, "log10_of_the_prefactor_of_exp(−ΔH/RT)_per_s": 17.1}}, "400 °C": {"log10_of_the_rate_per_s": {"ωB97M-V": 1.0, "PBE0-D3(BJ)": 0.2, "r²SCAN-D4": 0.5, "ωB97M(2)": 0.3, "CCSD(T)": 0.7}, "spread_across_methods_in_powers_of_ten": 0.7, "in_ωB97M-V": {"set_by": "the products' parting", "ΔH_kJ_per_mol": 207, "log10_of_the_prefactor_of_exp(−ΔH/RT)_per_s": 17.0}}}, "species": [{"species": "TeCl(SMe)", "name": "chloro(methanethiolato)tellurium", "formula": "CH3ClSTe", "spin": "singlet", "starts_relaxed": {"by the learned potential": 32, "by DFT, until clearly higher": 3}, "in_PBE0-D3(BJ)": {"bonds_to_the_centre": [{"ligand": "Cl", "count": 1, "distances_Å": {"Te–Cl": 2.358}, "bond_order": 0.81, "relaxed_force_constant_N_per_m": 201, "ligand's_intrinsic_charge_e": -0.35}, {"ligand": "SMe", "count": 1, "distances_Å": {"Te–S": 2.326}, "bond_order": 1.1, "relaxed_force_constant_N_per_m": 225, "ligand's_intrinsic_charge_e": -0.07}], "angles_degrees": {"Cl–Te–S": [101]}, "centre's_charge_e": {"intrinsic": 0.43, "Bader": 0.7}, "dipole_moment_D": 2.53, "highest_filled_level_eV": -6.54, "orbital_gap_eV": 4.24, "zero_point_energy_kJ_per_mol": 105.2, "entropy_at_298_K_J_per_mol_K": 358, "strongest_harmonic_infrared_bands_[cm⁻¹,km/mol]": [[349, 52], [968, 10], [1453, 12], [1468, 8], [3062, 11]], "atoms_Å": "Te 0.000 0.000 0.000; Cl -1.662 -0.936 1.386; C -0.594 -1.943 -2.583; S -0.970 -0.237 -2.101; H -1.103 -2.642 -1.924; H 0.479 -2.121 -2.574; H -0.976 -2.061 -3.598"}}, {"species": "TeCl", "name": "tellurium monochloride", "formula": "ClTe", "spin": "doublet", "⟨S²⟩_in_ωB97M-V": 0.753, "starts_relaxed": {"by the learned potential": 8, "by DFT, until clearly higher": 1}, "in_PBE0-D3(BJ)": {"bonds_to_the_centre": [{"ligand": "Cl", "count": 1, "distances_Å": {"Te–Cl": 2.31}, "bond_order": 1.04, "relaxed_force_constant_N_per_m": 254, "ligand's_intrinsic_charge_e": -0.27}], "centre's_charge_e": {"intrinsic": 0.27, "Bader": 0.44}, "centre's_intrinsic_spin_population": 0.92, "dipole_moment_D": 1.35, "highest_filled_level_eV": -6.43, "orbital_gap_eV": 2.1, "zero_point_energy_kJ_per_mol": 2.4, "entropy_at_298_K_J_per_mol_K": 253, "strongest_harmonic_infrared_bands_[cm⁻¹,km/mol]": [[394, 27]], "atoms_Å": "Te 0.000 0.000 0.000; Cl -0.025 -2.109 0.943"}}, {"species": "SMe", "name": "methanethiyl radical", "formula": "CH3S", "smiles": "C[S]", "spin": "doublet", "⟨S²⟩_in_ωB97M-V": 0.753}], "run_times": ["search over shapes, conformers and spins, with the learned potential OrbMol-v2, 3 runs (2 to 7 atoms): 8 to 32 s each on 4 vCPUs (AMD EPYC, Intel Xeon).", "PBE0-D3(BJ) relaxations and vibrations, in the DFT code, 3 runs (2 to 7 atoms): 32 to 236 s each on 4 vCPUs (AMD EPYC).", "single points in four functionals, with PBE0's charges and bond orders, in the DFT code, 3 runs (2 to 7 atoms): 24 to 126 s each on 4 vCPUs (AMD EPYC).", "PBE0 single points without and with spin–orbit coupling, in the DFT code, 3 runs (2 to 7 atoms): 11 to 13 s each on 4 vCPUs (AMD EPYC).", "CCSD(T) in a triple-zeta basis, and MP2 in a quadruple-zeta one, in the DFT code (7 atoms): 43 s on 8 vCPUs (AMD EPYC).", "CCSD(T) in a triple-zeta basis, and MP2 in a quadruple-zeta one, in the DFT code, 2 runs (2 to 5 atoms): 15 to 16 s each on 4 vCPUs (AMD EPYC).", "PBE0-D3(BJ) single points of the two unrelaxed fragments, in the DFT code (2 atoms): 12 s on 4 vCPUs (AMD EPYC)."]}